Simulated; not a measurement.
{"formula": "BiAlO3", "space_group": "R3c", "property": "point defect", "of": {"defect": "Pb on Bi's site"}, "method": {"name": "DD-RSH-CAM supercell at one k-point, with the atoms held where r²SCAN left them after a search in PBEsol, and corrected for its size", "program": "VASP 6.6.1, with our DFT code for the band gap and the permittivities, and pydefect 0.10.1 for the correction", "known_error": "Four deep acceptors' levels were 0.4 to 1.2 eV deeper than measured."}, "notes": ["Charges from +1 to −1 were calculated, in a supercell of 80 atoms whose images lie 10.7 Å apart. There, at one mean-value k-point, away from Γ, VASP relaxed seven defect structures with PBEsol, and then, with r²SCAN, the best at each charge that the defect held. A relaxation stops, often at its first step in the second functional, once it is predicted to gain under 4 meV more in the first or 8 meV in the second, and that gain is counted. One that runs out of steps may have up to 50 meV left. The size correction (after Kumagai and Oba) uses a static permittivity of 30 to 56 by axis.", "VASP then ran DD-RSH-CAM on four of the defect's structures and on the perfect cell, with the atoms held. Those are the states that were stable in r²SCAN or might become so, and the hybrid hasn't tested any other charge. The valence-band top is the perfect cell's highest level, moved by r²SCAN's step from its k-point to the true top, and the gap of 4.7 eV is DD-RSH-CAM's by our DFT code. These values leave out spin–orbit coupling, which narrows the ground state's gap by 0.43 eV. DD-RSH-CAM's share of exact exchange falls from 100% at short range to 18% at long range, which is the inverse of the crystal's electronic permittivity, and is half way between at 0.3 Å.", "Spin–orbit coupling is left out, and could move a level in the 6p shell of Pb by half an eV or more, though hardly one in its 6s shell.", "Only the nearest neighbours are listed, so longer bonds may be left out.", "In our tests on nine oxides of Zn, Cd or main-group metals, DD-RSH-CAM's gap was always wider than the measured one, by 0.7 eV on average. So this gap may be too wide, and levels may lie nearer one edge or both than is given.", "The remaining notes are on the crystal's structure and ground state.", "The measured crystal that matches it was made under high pressure, and may be only metastable at normal pressure.", "A real form can lie above another if it is made at high pressure or temperature. DFT can also misrank two forms, as r²SCAN puts rutile above anatase, and hcp Co above bcc.", "With spin–orbit coupling a gap in r²SCAN is usually too narrow, so it needn't be nearer the real one than the gap without."], "caution": "The crystal's structure or ground state is in some doubt; see the notes after the results.", "values": {"host_band_gap_eV": 4.69, "stable_charges": [1, -1], "transition_levels": [{"charges": "+1/-1", "above_valence_band_eV": 1.47, "below_conduction_band_eV": 3.22}]}, "structure": {"cell": {"a": 5.373, "c": 13.358}, "sites": [["Bi", "6a", 0, 0, 0], ["Al", "6a", 0, 0, 0.2241], ["O", "18b", 0.1352, 0.3445, 0.295]], "relaxed_in": "r²SCAN", "starting_structure": "a measured one from the Crystallography Open Database"}, "ground_state": {"method": "r²SCAN", "program": "our DFT code", "energy_above_hull_meV_per_atom": 53, "magnetic_order": "none"}, "notes_on_the_results": {"notes": ["As the Fermi level rises through the gap, the defect's charge goes from +1 to −1. (+1/−1) lies 1.47 eV above the valence-band top and 3.22 eV below the conduction-band bottom. It takes more than one electron at once (negative U), and there the charge 0 lies 0.16 eV higher.", "Counting from the valence-band top, the study from r²SCAN's energies, in HSE06's gap of 4.1 eV, has (+1/−1) at 1.22 eV. That puts (+1/−1) 2.92 eV below HSE06's conduction-band bottom.", "At a charge of −1, it has 12 O at 2.51 to 3.04 Å, where Bi had 12 O at 2.29 to 3.18 Å. At a charge of +1, it has 6 O at 2.26 to 2.30 Å, where Bi had 6 O at 2.29 to 2.54 Å.", "The remaining notes are on the crystal's structure and ground state.", "Another structure of this formula, one built by analogy with a form of BiGaO₃, in space group Pcca, lies 7 meV per atom below the crystal.", "Without spin–orbit coupling, a wide gap in r²SCAN of an oxide of Bi is typically within about 10% of the measured edge of absorption."]}, "run_times": {"this_property": ["Our DFT code, r²SCAN DFPT permittivity and Born charges with their ground state (10 atoms, 108 k-points, further k-points of its own for the field's response): 11 s on 4 vCPUs (AMD EPYC).", "Our DFT code, RPA@r²SCAN dielectric matrix at one q-point with its ground state (10 atoms, 4 k-points, 999 empty bands, 150 eV screening cutoff): 7 s on 16 vCPUs (AMD EPYC).", "Our DFT code, DD-RSH-CAM single point (10 atoms, 4×4×4 k-mesh): 14 s on 16 vCPUs (AMD EPYC).", "Our DFT code, DD-RSH-CAM's screened stand-in single point with band energies (10 atoms, 4×4×4 k-mesh, bands at 1 k-point): 19 s on 16 vCPUs (AMD EPYC).", "Our DFT code, r²SCAN single point (10 atoms, 108 k-points): 6 s on 4 vCPUs (AMD EPYC).", "Our DFT code, HSE06 single point with band energies (10 atoms, 4×4×4 k-mesh, bands at 1 k-point): 13 s on 16 vCPUs (AMD EPYC).", "Our DFT code, r²SCAN single point with band energies (10 atoms, 196 k-points, bands at 4 k-points): 8 s on 4 vCPUs (AMD EPYC).", "Our DFT code, r²SCAN DFPT Γ-point phonons, permittivity and Born charges with their ground state (10 atoms, 108 k-points, further k-points of its own for the field's response): 13 s on 16 vCPUs (AMD EPYC).", "pydefect, finite-size charge corrections, 15 runs: 2 to 3 s each on 4 vCPUs, summing to 36 s.", "Its runs, timed or not, include those on the perfect crystal, and the semilocal search for the defect's structures."]}}